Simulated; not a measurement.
{"formula": "La3SbO7", "space_group": "Cmcm", "property": "band gap under pressure", "method": {"name": "r²SCAN, from cells of slightly less and more volume with the shape and atoms relaxed, at 0 K", "program": "dft", "known_error": "In our tests of r²SCAN on nine mostly stiff crystals without moments, the gap's dE/d ln V was on average 1.0 eV from the measured one and its dE/dP 7 meV per GPa, though a soft crystal's error per GPa can be many times that."}, "notes": ["The slopes leave out spin–orbit coupling, which can change them.", "The remaining notes are on the crystal's structure and ground state.", "A crystal with this formula and space group has been made, but this one began from another, predicted structure, and needn't have the same arrangement of atoms.", "The gap in r²SCAN is typically 20 to 30% too narrow, by our tests."], "caution": "The crystal's structure or ground state is in some doubt; see the notes after the results.", "structure": {"cell": {"a": 7.762, "b": 11.089, "c": 7.835}, "sites": [["La", "4a", 0, 0, 0], ["La", "8g", 0.2357, 0.2648, 0.25], ["Sb", "4b", 0, 0.5, 0], ["O", "4c", 0, 0.1335, 0.25], ["O", "4c", 0, 0.4447, 0.25], ["O", "4c", 0, 0.8717, 0.25], ["O", "16h", 0.1873, 0.3791, 0.5266]], "relaxed_in": "r²SCAN", "starting_structure": "a calculated one from the Alexandria database"}, "values": {"gap_slope_with_pressure_meV_per_GPa": 31.9, "gap_slope_with_log_volume_eV": -4.61, "least_direct_gap_slope_with_log_volume_eV": -5.71, "hydrostatic_bulk_modulus_GPa": 145}, "ground_state": {"method": "r²SCAN", "program": "dft", "energy_above_hull_meV_per_atom": 5, "band_gap_eV": 3.59, "band_gap_with_spin_orbit_eV": 3.59, "magnetic_order": "none"}, "notes_on_the_results": {"notes": ["With 2% less and more volume (steps of 0.02 in ln V), and the shape and atoms relaxed, the pressure changes by +3.02 and −2.77 GPa, which is a bulk modulus of 145 GPa. Each 1% of volume changes a by 0.45%, b by 0.28% and c by 0.27%.", "The r²SCAN gap changes by +91 meV when squeezed and by −93 meV when stretched, so dE/d ln V is −4.61 eV and dE/dP is 31.9 meV per GPa.", "The least direct gap changes by +114 meV when squeezed and by −114 meV when stretched, so its dE/d ln V is −5.71 eV and its dE/dP is 39.5 meV per GPa.", "The remaining notes are on the crystal's structure and ground state.", "The crystal lies 5 meV per atom above another structure of this formula, one from the Materials Project in space group Cmcm too but with its atoms arranged differently."]}, "run_times": {"this_property": ["r²SCAN relaxation in a fixed cell, 6 runs (22 atoms, 128 k-points): from 14 s (2 steps) to 27 s (4 steps) on 16 vCPUs (AMD EPYC), summing to 2.1 min.", "r²SCAN single point with band energies, 3 runs (22 atoms, 36 k-points, bands at 36 k-points): 11 s each on 16 vCPUs (AMD EPYC), summing to 33 s.", "Together these used 42 vCPU-minutes."]}}